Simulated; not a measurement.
{"formula": "K3NpSb3Se8", "space_group": "R-3m", "property": "Mössbauer parameters", "of": {"nucleus": "121Sb"}, "method": {"name": "r²SCAN+rVV10", "program": "dft", "known_error": "In our tests its isomer shifts missed 16 measured ones by 0.5 mm/s on average, and its quadrupole couplings missed 83 measured ones of various elements, three of them Sb's, by 10% in the median."}, "notes": ["The parameters are for atoms at rest. Velocities are for the γ ray of 37.13 keV. The coupling is eQVzz, for the ground level's tabulated quadrupole moment Q of −543 mb (Stone, IAEA, INDC(NDS)-0833, 2021).", "The hyperfine field rests on the calculated magnetic order, leaves out its orbital and dipolar parts, and isn't given as a value. At Sb in Pd₂MnSb it was 15% too large (Phys. Rev. C 13, OSTI 7362589).", "The isomer shift is against InSb, from the density at the nucleus by a straight line that is fitted to the measured shifts of 16 sites. In our tests that line put InSb itself at +0.47 mm/s, and not at zero. How well it ranks similar crystals hasn't been tested.", "Spin–orbit coupling is left out, which can move the gradients at and beside Np and Sb. In our tests it moved some heavy elements' by next to nothing, and Bi's in Bi₂Se₃ by over half.", "The gradients are those of the magnetic state, whose order, uneven filling of the orbitals or slight distortion can give a site a gradient or an asymmetry that the structure's symmetry forbids.", "Where the asymmetry is near 1, the signs and Vzz's axis say little.", "The remaining notes are on the crystal's structure and ground state.", "A partly filled 5f shell has several states in r²SCAN, and a calculation can end in one that is up to 0.1 eV per atom above the lowest, with another gap and another ranking of the magnetic orders.", "The ground state's moments on neptunium are the spins alone, without the orbital moments that spin–orbit coupling brings. The real moments on neptunium, and their order, may be quite different, or they may vanish.", "r²SCAN puts the filled 5f levels of neptunium too high and the empty ones too low, so the real gap may be much wider than r²SCAN's.", "The ground state leaves out spin–orbit coupling, which may narrow its gap.", "r²SCAN+rVV10 can choose the wrong magnetic order, or give one to a crystal that really has none."], "values": {"sites": {"Sb": {"isomer_shift_mm_per_s": -8.3, "quadrupole_coupling_mm_per_s": 1.14, "Vzz_1e21_V_per_m2": 2.6, "asymmetry": 0.99, "contact_hyperfine_field_T": null}}}, "structure": {"cell": {"a": 8.308, "c": 23.092}, "sites": [["K", "9d", 0.5, 0, 0.5], ["Np", "3a", 0, 0, 0], ["Sb", "9e", 0.5, 0, 0], ["Se", "6c", 0, 0, 0.2633], ["Se", "18h", 0.164, 0.836, 0.0678]], "relaxed_in": "r²SCAN+rVV10", "starting_structure": "a calculated one from the Alexandria database"}, "ground_state": {"method": "r²SCAN+rVV10", "program": "dft", "energy_above_hull_meV_per_atom": null, "magnetic_order": "antiferromagnetic"}, "notes_on_the_results": {"notes": ["At Sb the asymmetry is so near 1 that the quadrupole coupling and Vzz have no sign.", "At Sb the calculation gives a contact hyperfine field of size 0.0 to 10.4 T.", "By Löwdin's projections, Sb's valence shell holds 1.95 s and 2.34 p electrons, of which the p orbital along the axis of Vzz holds 0.76 electrons, and the two across it 0.79 each on average. These counts move charge from anions to cations, so they compare only between sites with like neighbours, and to about 0.03 electron. In our tests an imbalance of under 0.2 electron followed the gradient poorly. In a few test crystals an s electron was worth about −19 mm/s of shift, and a p electron +1.", "The remaining notes are on the crystal's structure and ground state.", "The spins lie 8.3 Å or more apart and hardly couple, so they would be paramagnetic at all but the lowest temperatures.", "The f electrons can settle in several states here, and a plain start needn't reach the lowest. So after a first relaxation and search of the magnetic orders, the DFT code searched for it, on coarse settings and with no symmetry imposed. The r²SCAN+rVV10 structure and order were then found again, starting from that search's orbitals. A lower state may still exist, as in a larger cell. The crystal isn't compared with competing phases, since their orbitals weren't searched in that way. The ground state wasn't run with spin–orbit coupling, since such a run can't be started from chosen orbitals here."]}, "run_times": {"this_property": ["r²SCAN+rVV10 single point with electric field gradients (30 atoms, 54 k-points, spin-polarised): 6.5 min on 16 vCPUs (Intel Xeon).", "r²SCAN+rVV10 single point (30 atoms, 54 k-points, spin-polarised): 5.0 min on 16 vCPUs (Intel Xeon).", "Together these used 3.1 vCPU-hours."]}}